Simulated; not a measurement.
{"step": "O–H + H on an anion → bare O + H₂, in a cell of charge +1", "site": "a dangling bond on O, backed by three Hf", "place": "1.4 Å into the amorphous HfO₂ from interface 2, monolayer MoS₂ over amorphous HfO₂", "stack": "amorphous HfO₂ on monolayer MoS₂", "series": ["the step X–H + H on an anion → bare X + H₂, in a cell of charge +1 (X is the site's own atom), at the dangling bonds in a stack of amorphous HfO₂ on monolayer MoS₂"], "model": "The clean cell has 198 atoms and is 12.7 × 11.0 Å in the plane. It repeats 6 Å of monolayer MoS₂ and 13 Å of amorphous HfO₂, with no vacuum. The periodic stack alternates unstrained monolayer MoS₂ with amorphous HfO₂, whose outermost O atoms are 11 Å apart, across van der Waals gaps. One S atom has a weak bond of 2.9 Å to an exposed Hf. The oxide's faces have 2.9 hydroxyl groups per nm². The oxide was melted and quenched alone, between flat walls, on the learned potential NEP89, and then annealed on the learned potential PET-MAD, while a restraint kept the film from polarising along the normal. This one was chosen from 8 that r²SCAN+rVV10 relaxed, by their energies, gaps, built-in fields and odd coordinations. r²SCAN+rVV10 aged it by keeping whichever of 252 local disturbances lowered it without ordering the glass further, and relaxed its atoms and its period. It is one model of many possible local structures.", "method": "Plane-wave PAW DFT in our DFT code, with waves that fade out about a cutoff of 510 eV and end at 561, the one k-point (¼, ¼, ¼) and 0.01 eV of Gaussian smearing. A model of springs sketched routes for this step, with its possible partners and the sides from which they meet. A learned potential followed those, and proposed 2 routes. The meta-GGA r²SCAN took a single point at each one's top, and relaxed the ends of each, with all atoms free in a fixed lattice. It ran a climbing-image nudged elastic band of five inner images on 2 of them, and the one with about the lowest top is given, with a preference for the named bonds and for low ends. The values in the screened hybrid HSE06 and the double range-separated hybrid HISS are single points on r²SCAN's structures. In this stack r²SCAN has rVV10 and HSE06 has D3(BJ), and the others have no dispersion. A charge's periodic images are removed by this study's own solution of Komsa and Pasquarello's model for layered dielectrics. A band edge is the bulk's in the same functional, lined up by the potential in its layer. In the model that corrects for periodic images, the sheet has its bulk crystal's permittivities over one layer's spacing, and a further 0.6 Å of vacuum, with smoothed edges, parts it from the insulator on each side. That width was fitted to the far atoms' potentials in 58 charged states of such stacks with glasses, and in five with h-BN. Every functional's start, top and end were solved with a search for lower electronic states. This is one step at one site of one model, and another mechanism can be lower. The energies have no vibrations, tunnelling or temperature.", "known_errors": "Against 10 measured activation energies of H₂'s reaction with dangling bonds and of the H's loss, with zero-point terms, HSE06 was 0.35 eV off on average (16% of their size). That missed our marks, but beat predicting no change between like cases. The others' mean misses were: HISS 0.36 eV (17%), r²SCAN 0.39 eV (18%). At the Si and Ge of a channel, its barriers counted from H₂ in the gas were on average 0.33 eV too low (21%), and its energies to free an H atom 0.48 eV too high (18%). Some of the measured barriers count from H₂ dissolved in the oxide, which could move that first error by 0.1 eV (6%) either way. Those are all in Si, SiGe, SiC or SiO₂, and no other material's, passivant's or step's energy was checked. In 162 cases drawn at random, a wider search from another seed found a top over 0.1 eV lower in r²SCAN for 11, by up to 1.05 eV (65% of its barrier). In 124 cases, VASP's r²SCAN barrier on the same structures differed by 0.01 eV on average (0.9%). A site alone was relaxed once from the clean stack's structure, with no search for lower forms. ", "notes": ["In r²SCAN the path from the end has to climb at least 2.40 eV out of a well past the top, which is more than its barrier. So no rate is given that way.", "In r²SCAN the path passes a well of at least 2.40 eV, so it is more than one step, and only one of its tops was climbed.", "The hybrids' values are single points on r²SCAN's path.", "In HSE06, HISS and r²SCAN the top has a hole in the stack's own bands, or on atoms further from the site. Its energy then may depend on this thin cell, so no barrier or reaction energy uses it.", "In HSE06, HISS and r²SCAN the end has a hole in the stack's own bands, or on atoms further from the site. Its energy then may depend on this thin cell, so no barrier or reaction energy uses it."], "conventions": "The reaction energy is the end's less the start's. Each is this route's own local minimum, with the reactants or the products side by side, and their lowest form can lie well under it. Atoms keep their numbers in the clean stack, but for added ones and the site's own H, which follow those, and z runs across the layers. Each near atom is given in one periodic image, so a bond may cross the cell's edge. An IAO charge is an atom's charge in our DFT code's intrinsic atomic orbitals. This thin cell's gap is wider than the bulk's, so it can hold a carrier on atoms that it would leave in a thick layer.", "bonds_in_r²SCAN": {"broken": ["O136–H200", "O189–H199"], "formed": ["Hf49–O189", "Hf82–O136", "Hf82–H200", "H199–H200"]}, "eV over the neutral dangling bond alone, H₂ in the gas and a hole at the valence edge of monolayer MoS₂": {"start": {"HSE06": -5.57, "HISS": -5.8, "r²SCAN": -4.76}}, "paths": {"r²SCAN": {"distance_along_it_angstrom": [0.0, 1.91, 4.26, 6.35, 8.81, 10.66, 11.78], "uncorrected_energy_eV": [0.0, 1.97, 2.83, 0.43, 2.42, 5.42, 5.37], "lengths_angstrom": {"Hf49–O189": [3.36, 3.49, 3.49, 3.4, 2.34, 2.28, 2.28], "Hf82–O136": [3.01, 3.5, 3.52, 3.36, 2.62, 2.53, 2.3], "Hf82–H200": [3.02, 3.25, 3.21, 3.19, 2.81, 2.19, 2.18], "O136–H200": [0.97, 0.96, 0.96, 0.97, 0.97, 1.58, 2.11], "O189–H199": [0.96, 1.69, 3.83, 3.91, 4.04, 2.87, 2.99], "H199–H200": [3.14, 3.07, 4.44, 4.64, 3.14, 0.82, 0.76]}}}, "hydrogen's_vibrations_in_r²SCAN": {"moving_atoms_with_all_others_held": ["H199", "H200"], "harmonic_modes_per_cm": {"start": [508, 539, 654, 789, 3583, 3686], "top": ["125i", 434, 779, 873, 1380, 2999], "end": [349, 433, 437, 833, 1161, 3989]}, "zero_point_energy_to_add_eV": {"barrier": {"H": -0.204, "D": -0.144}, "reverse_barrier": {"H": -0.046, "D": -0.032}, "reaction_energy": {"H": -0.158, "D": -0.112}}}, "electrons_in_HSE06": {"gap of monolayer MoS₂, eV": 2.12, "start": {"iao_charges": {"H199": 0.37, "H200": 0.36, "O189": -0.78, "O136": -0.77}}, "top": {"iao_charges": {"H199": -0.06, "H200": 0.13, "O189": -0.81, "O136": -0.8}, "hirshfeld_spins": {"O146": 0.27, "O136": 0.13, "O103": 0.1, "Mo23": -0.06}}, "end": {"iao_charges": {"H199": 0.02, "H200": 0.06, "O189": -0.72, "O136": -0.83}, "hirshfeld_spins": {"O189": -0.26, "O131": -0.18, "Mo23": 0.06, "Mo6": 0.05}}}, "ends_in_r²SCAN": {"start": [{"atom": "H199", "bonds_angstrom": {"O189": 0.962}}, {"atom": "H200", "bonds_angstrom": {"O136": 0.966}}, {"atom": "O189", "bonds_angstrom": {"H199": 0.962, "Hf81": 2.139, "Hf82": 2.189}, "bond_angles_degrees": [96.1, 120.4, 123.2]}, {"atom": "O136", "bonds_angstrom": {"H200": 0.966, "Hf76": 2.101, "Hf81": 2.27}, "bond_angles_degrees": [108.0, 122.6, 129.1]}], "end": [{"atom": "H199", "bonds_angstrom": {"H200": 0.764}}, {"atom": "H200", "bonds_angstrom": {"H199": 0.764, "Hf82": 2.182}, "bond_angles_degrees": [82.6]}, {"atom": "O189", "bonds_angstrom": {"Hf81": 2.11, "Hf82": 2.155, "Hf49": 2.284}, "bond_angles_degrees": [89.2, 99.0, 104.0]}, {"atom": "O136", "bonds_angstrom": {"Hf76": 2.145, "Hf81": 2.146, "Hf82": 2.304}, "bond_angles_degrees": [84.5, 106.4, 133.8]}]}, "near_atoms_in_r²SCAN_angstrom": {"start": {"H200": [0.67, -1.08, 0.05], "H199": [-2.47, -1.06, -0.05], "O136": [0.77, -1.52, -0.8], "Hf82": [-1.04, 0.7, -1.7], "O146": [0.83, 1.41, -1.64], "S16": [1.1, 0.08, 2.08], "O189": [-1.62, -1.03, -0.49], "S47": [-2.09, 0.11, 2.12], "Hf81": [-0.96, -2.52, -1.88], "S31": [-0.49, 2.82, 2.14], "O125": [-1.48, 2.7, -0.89], "Hf76": [2.54, -1.98, -1.84], "O142": [-1.05, -0.87, -3.05], "S44": [-0.49, -2.71, 2.08], "O135": [3.16, 0.01, -2.41], "O131": [-3.17, 0.81, -1.71], "O147": [0.83, -2.98, -2.7], "Hf68": [0.02, 3.51, -2.04], "O97": [-1.99, -4.0, -0.82], "S14": [2.69, -2.7, 2.09], "Hf49": [-4.22, -0.69, -2.58], "O140": [3.22, -3.78, -1.23], "O96": [-3.26, -2.56, -2.44], "S37": [-3.67, -2.68, 2.07], "H197": [-5.37, 0.6, -0.49], "O109": [-5.58, -0.24, -0.93], "H195": [-5.38, -2.64, -0.08]}, "top, those over 0.1 Å from the start": {"H200": [0.0, 0.0, 0.0], "H199": [-0.32, 0.68, 0.33], "O136": [0.4, -1.18, -0.98], "Hf82": [-1.14, 0.69, -1.74], "O146": [0.77, 1.56, -1.76], "S16": [1.31, -0.25, 2.14], "O189": [-2.34, -0.9, -0.97], "S47": [-1.92, -0.25, 2.11], "Hf81": [-1.15, -2.35, -1.9], "S31": [-0.31, 2.5, 2.12], "O125": [-1.54, 2.81, -0.88], "Hf76": [2.29, -1.83, -1.8], "O142": [-1.14, -0.78, -3.24], "S44": [-0.31, -3.0, 2.08], "O135": [3.08, 0.13, -2.4], "O131": [-3.21, 1.1, -2.0], "O147": [0.73, -2.95, -2.61], "O97": [-2.07, -3.89, -0.83], "S14": [2.87, -2.99, 2.14], "Hf49": [-4.13, -0.65, -2.35], "O140": [3.07, -3.63, -1.19], "O96": [-3.38, -2.6, -2.58], "S37": [-3.52, -2.99, 2.09], "H197": [-5.44, 0.9, -0.58], "O109": [-5.6, -0.02, -0.87]}, "end, those over 0.1 Å from the start": {"H200": [-0.19, 0.41, 0.25], "H199": [-0.54, 1.09, 0.34], "O136": [0.39, -1.11, -1.09], "Hf82": [-1.02, 0.59, -1.76], "O146": [0.84, 1.55, -1.73], "S16": [1.23, -0.18, 2.13], "O189": [-2.31, -0.94, -0.96], "S47": [-2.01, -0.19, 2.12], "Hf81": [-1.12, -2.4, -1.92], "S31": [-0.39, 2.59, 2.15], "O125": [-1.5, 2.8, -0.87], "Hf76": [2.27, -1.84, -1.81], "O142": [-1.17, -0.84, -3.28], "S44": [-0.39, -2.93, 2.09], "O135": [3.11, 0.11, -2.41], "O131": [-3.14, 1.05, -1.99], "O147": [0.74, -3.01, -2.61], "S14": [2.79, -2.92, 2.14], "Hf49": [-4.09, -0.68, -2.36], "O140": [3.09, -3.64, -1.19], "O96": [-3.35, -2.63, -2.58], "S37": [-3.59, -2.92, 2.09], "H197": [-5.4, 0.87, -0.59], "O109": [-5.56, -0.05, -0.88]}}, "other_routes_in_r²SCAN": ["Its top lies 0.21 eV over the given one's."], "run_times": ["r²SCAN relaxation in our DFT code (198 atoms): 98 s on 16 vCPUs (AMD EPYC).", "r²SCAN single point with a search for lower states in our DFT code, 7 runs (197 to 199 atoms): 397 to 1,236 s each on 16 vCPUs (AMD EPYC, Intel Xeon).", "sketches of the reaction's routes from a model of springs: 4 s on 2 vCPUs (AMD EPYC).", "searches for saddles and their ends with a learned potential, and not DFT (199 atoms): 108 s on one shared H100.", "r²SCAN single point in our DFT code, 2 runs (199 atoms): 56 to 273 s each on 16 vCPUs (AMD EPYC, Intel Xeon).", "r²SCAN relaxation of a reaction's end in our DFT code, 5 runs (197 to 199 atoms): 286 to 530 s each on 16 vCPUs (AMD EPYC, AMD EPYC 9755, Intel Xeon, Intel Xeon 6975P-C).", "r²SCAN elastic band in our DFT code, 2 runs (199 atoms): 4,362 to 4,571 s each on 16 vCPUs (AMD EPYC 9755, Intel Xeon).", "HSE06 single point with a search for lower states in our DFT code, 7 runs (197 to 199 atoms): 1,379 to 4,484 s each on 32 vCPUs (AMD EPYC, Intel Xeon).", "HISS single point with a search for lower states in our DFT code, 7 runs (197 to 199 atoms): 1,566 to 6,835 s each on 32 vCPUs (AMD EPYC, Intel Xeon).", "r²SCAN displacements of hydrogen in our DFT code, 3 runs (199 atoms): 533 to 695 s each on 16 vCPUs (Intel Xeon)."]}